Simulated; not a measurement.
{"material": "A free film of polar orthorhombic (Pca2₁) Hf0.5Zr0.5O2 with (100) faces, 8 layers of cations thick, with its lattice free, bare", "series": ["A free film of polar orthorhombic (Pca2₁) Hf0.5Zr0.5O2 with (100) faces, 8 layers of cations thick, bare. What changes is the strain.", "A free film of polar orthorhombic (Pca2₁) Hf0.5Zr0.5O2 with (100) faces, with its lattice free, bare. What changes is the thickness.", "A free film of a compound in the phase polar orthorhombic (Pca2₁) with (100) faces, 8 layers of cations thick, with its lattice free, bare. What changes is the compound.", "A free film of Hf0.5Zr0.5O2 with faces that come from the fluorite cube's {100}, 8 layers of cations thick, with its lattice free, bare. What changes is the phase and its face."], "method": "Plane-wave PAW DFT in VASP 6.6.1, with static nuclei and a 600 eV cutoff, on a neutral periodic film of Zr8Hf8O32 with 14 Å of vacuum and a dipole correction. It was cut from the crystal's r²SCAN+rVV10 structure (indexed on a cell of 5.248, 5.039 and 5.061 Å at 90.0°, 90.2° and 90.0°), with a face of 5.039 × 5.061 Å at 90.0°. Hf and Zr fill alternate planes, which cross the film. Energies are on a 2×2 k-mesh that is shifted off Γ. Levels are on a 2×2 one with Γ, which can miss a band's edge, and so are HSE06's energies, as differences from r²SCAN+rVV10's. One-shot HSE06 is HSE06's energy and levels on r²SCAN+rVV10's orbitals, without self-consistency. There is no vibrational energy, substrate or electrode. It began as the film that was found at that lattice with the help of the learned potential PET-MAD, whose search is in its own record, and r²SCAN+rVV10 then relaxed its atoms and its face's cell, with steps from PET-MAD. Areas are those before that, and its bonds are compared with the crystal's with that strain undone. Every atom was free, with no symmetry. The other functionals' values are single points on that structure and on its crystal's. By our own marks, a film keeps its phase if at most a twentieth of its middle layers' bonds break, as few are new, and as vectors they lie within 0.35 Å of the crystal's on average. A bond that moves by over 1.2 Å counts as broken.", "known_errors": ["r²SCAN+rVV10's bare surface energies, as means over Wulff shapes, against 17 measured on oxides, nearly all by calorimetry on powders: 28% off on average (our mark is 25%), and 7 are too large in size; the changes between them are 79% off (mark 50%), and 37 of 49 go the right way. This missed our marks. The measurements disagree too: monoclinic ZrO2 has 3.45 J/m² by its heat of solution (Radha et al., 2009), and 1.93 by that of adsorbing water (Drazin and Castro, 2015).", "r²SCAN+rVV10's shifts of the outer atoms, against 18 from diffraction on TiO2, Al2O3, MgO and ZnO: 64% off on average (our mark is 40%), and 12 are too large in size; 16 of 18 have the right sign. This missed our marks.", "The crystals' ionisation energies in HSE06, one-shot or self-consistent, against 9 from photoemission on oxides and GaN: 7% off on average (our mark is 10%), and 3 are too large in size; the changes between them are 71% off (mark 50%), and 24 of 27 go the right way. This missed our marks.", "A search with twice the effort, from another seed, found a lower form, by over 0.02 J/m², in 0 of 40 bare films that keep their phase. The largest gain was 0.00 J/m², or 0% of their mean surface energy.", "The records give the forms so found, but a film with no such start may have missed as much.", "In PBEsol, Quantum ESPRESSO's energies for each area differ from VASP's by 1.1% on average, in 82 of our bare films.", "On average over the 306 of our bare Hf0.5Zr0.5O2 films that had both, one-shot HSE06 differs from self-consistent HSE06 by 0.2% in the energy for each area, +0.05 eV (+0.6%) in the ionisation energy and +0.13 eV (+2.4%) in the gap."], "doubts": ["Some of these results are doubtful; see the notes after them."], "thickness_at_the_crystal's_density_nm": 2.1, "r²SCAN+rVV10_phase": "Of the 70 bonds that its middle has as cut, it has broken 6, and it has made 4 new. As vectors they lie 0.47 Å from the crystal's. The coordination there is 6.7. So it has left its phase, as it was cut. Of the compound's crystals that we calculated, each turned and strained to fit, the nearest to its middle is tetragonal (P4₂/nmc), with the atoms a root-mean-square 0.28 Å off, and the next is polar orthorhombic (Pca2₁), at 0.36 Å. That is no close fit.", "energies": {"about": "The film's energy over that of its crystal, for the area of its two faces, so it's their mean.", "excess_energy_J_per_m2": {"r²SCAN+rVV10": 1.528, "r²SCAN": 1.263, "PBEsol": 1.177, "LDA": 1.42, "one-shot HSE06": 1.116, "HSE06": 1.112, "spread_as_percent_of_the_main_value": 27}, "the_compound's_usual_phase": "monoclinic (P2₁/c)", "the_film's_energy_over_that_phase's_crystal_meV_per_cation": {"r²SCAN+rVV10": 342.7, "r²SCAN": 305.8, "PBEsol": 289.4, "LDA": 325.9, "one-shot HSE06": 288.2, "HSE06": 287.7}, "its_own_crystal's_part_of_that_meV_per_cation": {"r²SCAN+rVV10": 38.7, "r²SCAN": 54.6, "PBEsol": 55.2, "LDA": 43.3, "one-shot HSE06": 66.1, "HSE06": 66.5}}, "r²SCAN+rVV10_stress": {"principal_strains_percent": [7.18, -5.54], "energy_gained_by_freeing_the_lattice_meV_per_cation": 70.7}, "r²SCAN+rVV10_polarisation": {"the_crystal's_bound_charge_by_formal_charges": "0.04 e on each face of the cell (3 μC/cm²), positive on the top"}, "levels_eV": {"the_top's_vacuum_over_the_bottom's": {"r²SCAN+rVV10": 0.0, "r²SCAN": 0.0, "PBEsol": 0.0, "LDA": 0.0, "HSE06": 0.0}, "about_the_edges": "Against the vacuum beside each face. The film's own edges are its last filled and first empty levels, wherever in the film they lie. The levels' k-mesh misses the film's lowest empty level, so its electron affinity and gap aren't given.", "the_film's_own_edges": {"r²SCAN+rVV10": {"top": {"ionisation_energy": 8.33}, "bottom": {"ionisation_energy": 8.33}}, "one-shot HSE06": {"top": {"ionisation_energy": 9.12}, "bottom": {"ionisation_energy": 9.12}}, "HSE06": {"top": {"ionisation_energy": 9.1}, "bottom": {"ionisation_energy": 9.1}}}}, "r²SCAN+rVV10_structure": {"about": "Coordinations are Hoppe's effective ones, with their weighted bond lengths. An anion's charge is Bader's, with its hydrogens'. A face's anions are those down to 1.2 Å under its outer layer of cations.", "space_group_within_0.05_A": "Pc", "its_cut_leaves_two_like_faces": false, "the_crystal": {"coordination": 6.8, "bond_A": 2.139, "bader_charge_e": 2.67, "anions": ["4 O on 3 cations at 2.11 Å, -1.33 e", "4 O on 4 cations at 2.18 Å, -1.34 e"]}, "layers_of_cations_from_the_top": {"coordination": [5.1, 6.3, 6.6, 6.7, 6.7, 6.6, 6.3, 5.1], "bond_A": [2.068, 2.119, 2.134, 2.133, 2.133, 2.134, 2.119, 2.068], "bader_charge_e": [2.61, 2.65, 2.66, 2.66, 2.66, 2.66, 2.65, 2.61]}, "spacings_between_them_A": [2.462, 2.733, 2.446, 2.724, 2.447, 2.733, 2.461], "their_changes_from_the_crystal's_percent": [-6.2, 4.2, -6.8, 3.8, -6.8, 4.2, -6.2], "each_face's_anions_and_any_foreign_ones_inside": {"top": ["2 O on 2 cations at 1.98 Å, -1.24 e", "2 O on 4 cations at 2.22 Å, -1.36 e"], "bottom": ["2 O on 2 cations at 1.98 Å, -1.24 e", "2 O on 4 cations at 2.22 Å, -1.36 e"]}, "cell_A": [[5.092, 0.32, 0.0], [0.322, 5.091, 0.0], [0.0, 0.0, 34.1]], "fractional_positions": {"O": "0.4783 0.9921 0.7946; 0.9864 0.4907 0.7945; 0.4866 0.4887 0.7399; 0.9792 0.9950 0.7394; 0.4819 0.9982 0.7174; 0.9907 0.4921 0.7168; 0.5616 0.5635 0.6634; 0.0468 0.0645 0.6619; 0.5495 0.0668 0.6416; 0.0641 0.5670 0.6402; 0.4846 0.4885 0.5848; 0.9782 0.9938 0.5840; 0.4780 0.9936 0.5677; 0.9848 0.4884 0.5668; 0.5651 0.5673 0.5111; 0.0488 0.0677 0.5096; 0.5486 0.0675 0.4905; 0.0650 0.5676 0.4889; 0.4842 0.4884 0.4332; 0.9774 0.9939 0.4324; 0.4777 0.9937 0.4160; 0.9840 0.4887 0.4152; 0.5634 0.5671 0.3597; 0.0489 0.0669 0.3584; 0.5461 0.0646 0.3381; 0.0609 0.5637 0.3366; 0.4900 0.4921 0.2831; 0.9811 0.9983 0.2826; 0.4783 0.9950 0.2606; 0.9858 0.4887 0.2601; 0.4854 0.4908 0.2055; 0.9772 0.9920 0.2054", "Zr": "0.7325 0.7419 0.7649; 0.2315 0.7417 0.6912; 0.7292 0.7394 0.6122; 0.2286 0.7391 0.5394; 0.7281 0.7390 0.4606; 0.2286 0.7394 0.3877; 0.7306 0.7418 0.3087; 0.2316 0.7420 0.2351", "Hf": "0.2329 0.2418 0.7631; 0.7299 0.2388 0.6924; 0.2272 0.2371 0.6111; 0.7263 0.2365 0.5405; 0.2260 0.2366 0.4595; 0.7266 0.2371 0.3889; 0.2291 0.2389 0.3076; 0.7320 0.2419 0.2369"}}, "notes_on_the_results": {"doubts": ["This film has left the phase that it was cut from, so its values are those of what it became, and its energy for each area isn't that phase's surface energy. "]}, "run_times": ["a crystal's r²SCAN+rVV10 relaxation in VASP, with steps from PET-MAD, 5 runs (12 to 24 atoms): 246 to 776 s each on 16 vCPUs (AMD EPYC, Intel Xeon).", "a search of the faces with the learned potential PET-MAD, 2 runs (48 atoms): 145 to 307 s each on 16 vCPUs (AMD EPYC, Intel Xeon).", "a film's r²SCAN+rVV10 relaxation in VASP, with steps from PET-MAD, 3 runs (48 atoms): 896 to 2,153 s each on 16 vCPUs (AMD EPYC).", "relaxations with the learned potential PET-MAD, 2 runs (48 atoms): 40 to 57 s each on 8 vCPUs (AMD EPYC, Intel Xeon).", "a film's single points in VASP, in r²SCAN+rVV10, r²SCAN, PBEsol and the LDA, with Bader's charges by critic2 (48 atoms): 1,099 s on 16 vCPUs (AMD EPYC).", "a film's one-shot HSE06 single point in VASP, after one in r²SCAN+rVV10 (48 atoms): 503 s on 16 vCPUs (AMD EPYC).", "a film's HSE06 single point in VASP, after one in r²SCAN+rVV10 (48 atoms): 4,789 s on 32 vCPUs (AMD EPYC).", "a crystal's single points in VASP, in r²SCAN+rVV10, r²SCAN, PBEsol and the LDA, with Bader's charges by critic2 (12 atoms): 170 s on 8 vCPUs (AMD EPYC).", "a crystal's one-shot HSE06 single point in VASP, after one in r²SCAN+rVV10, 3 runs (12 atoms): 130 to 210 s each on 8 vCPUs (AMD EPYC).", "a crystal's HSE06 single point in VASP, after one in r²SCAN+rVV10 (12 atoms): 836 s on 16 vCPUs (AMD EPYC).", "a crystal's single points in VASP, in r²SCAN+rVV10, r²SCAN, PBEsol and the LDA, with Bader's charges by critic2, 2 runs (12 atoms): 169 to 322 s each on 16 vCPUs (AMD EPYC).", "a crystal's HSE06 single point in VASP, after one in r²SCAN+rVV10, 2 runs (12 atoms): 929 to 1,161 s each on 32 vCPUs (AMD EPYC)."]}